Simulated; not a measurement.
{"formula": "CuScHfS4", "space_group": "Imma", "property": "point defect", "of": {"defect": "Cu on Sc's site"}, "method": {"name": "HSE06 supercell at one k-point, with the atoms held where r²SCAN left them after a search in PBEsol, and corrected for its size", "program": "VASP 6.6.1, with our DFT code for the band gap and the permittivities, and pydefect 0.10.1 for the correction"}, "notes": ["Charges from 0 to −4 were calculated, in a supercell of 56 atoms whose images lie 10.4 Å apart. There, at one mean-value k-point, away from Γ, VASP relaxed 16 defect structures with PBEsol, and then, with r²SCAN, the best at each charge that the defect held. A relaxation stops, often at its first step in the second functional, once it is predicted to gain under 4 meV more in the first or 8 meV in the second, and that gain is counted. One that runs out of steps may have up to 50 meV left. The size correction (after Kumagai and Oba) uses a static permittivity of 18 to 27 by axis, from our DFT code's perturbation theory with r²SCAN. That functional gives this crystal a direct gap of only 0.18 eV, so the permittivity is a rough one, from a coarse k-mesh that avoids the points of high symmetry.", "Each charge's spin was chosen at a k-point that splits degenerate levels, and in PBEsol unless another came close there, so a higher one may be the true one. Only the nearest neighbours are listed, so longer bonds may be left out.", "The remaining notes are on the crystal's structure and ground state.", "r²SCAN puts Cu's and Ag's filled d levels too high, so such a compound's gap is typically 0.6 to 1.1 eV too narrow, and can close."], "caution": "Some of these results are doubtful; see the notes after them.", "structure": {"cell": {"a": 7.343, "b": 7.343, "c": 10.401}, "sites": [["Cu", "4e", 0, 0.25, 0.6202], ["Sc", "4a", 0, 0, 0], ["Hf", "4c", 0.25, 0.25, 0.25], ["S", "8h", 0, 0.0076, 0.2493], ["S", "8i", 0.2442, 0.25, 0.0066]], "relaxed_in": "r²SCAN", "starting_structure": "a calculated one from the Alexandria database"}, "values": {"host_band_gap_eV": 0.9, "further_charges_may_be_stable": true}, "ground_state": {"method": "r²SCAN", "program": "our DFT code", "energy_above_hull_meV_per_atom": 0, "magnetic_order": "none"}, "notes_on_the_results": {"notes": ["VASP then ran HSE06 on three of the defect's structures and on the perfect cell, with the atoms held. Those are the states that were stable in r²SCAN or might become so, with any other spin that lay lowest in PBEsol but that neither of the two could hold, and the hybrid hasn't tested any other charge. The valence-band top is the perfect cell's highest level, moved by r²SCAN's step from its k-point to the true top, and the gap of 0.9 eV is HSE06's by our DFT code. These values leave out spin–orbit coupling, which hardly changes the ground state's gap.", "As the Fermi level rises through the gap, the defect's charge goes from 0 to −1, then −2. (0/−1) isn't settled: at a charge of 0, a further hole may well be held like the one before it, but this method can't show by how much. (−1/−2) lies 0.90 eV above the valence-band top and 0.00 eV below the conduction-band bottom. It isn't known whether the defect can turn positive.", "Counting from the valence-band top, the study from r²SCAN's energies, in the same gap, has (0/−1) at 0.43 eV; (−1/−2) at 0.86 eV.", "At a charge of −2, it has 3 S at 2.27 to 2.40 Å, where Sc had 6 S at 2.57 to 2.59 Å (of which 3 S are now 2.77 to 3.28 Å away), and lies 0.7 Å off the site. At a charge of −1, with one unpaired electron and 52% of the atoms' spin on one Cu, it has 6 S at 2.46 to 2.76 Å, where Sc had 6 S at 2.57 to 2.59 Å.", "Where Cu has a partly filled d or f shell, its levels are less sure, since its structures and spins come from semilocal functionals, and a hybrid too can misplace such a shell. That near the conduction-band bottom, and at so high a charge, (−1/−2) may not lie in the gap at all, given the error of the correction for the cell's size.", "These further numbers aren't settled. By HSE06's own states, at 0, −1 and −2, (0/−1) lies 0.00 eV inside the valence band."], "on_the_method": {"known_error": "This sort of defect wasn't checked systematically, but donors' levels deeper than 0.1 eV were 0.3 eV from measured ones on average, and anion vacancies' 0.5 eV."}}, "run_times": {"this_property": ["Our DFT code, r²SCAN single point (14 atoms, 3×3×3 k-mesh): 8 s on 4 vCPUs (Intel Xeon).", "Our DFT code, HSE06 single point, 2 runs (14 atoms, 4×4×4 k-mesh): 56 to 70 s each on 16 vCPUs (Intel Xeon).", "Our DFT code, HSE06 single point with band energies (14 atoms, 4×4×4 k-mesh, bands at 4 k-points): 2.4 min on 16 vCPUs (Intel Xeon).", "Our DFT code, r²SCAN single point with band energies (14 atoms, 4×4×4 k-mesh, bands at 4 k-points): 14 s on 4 vCPUs (Intel Xeon).", "Our DFT code, r²SCAN DFPT permittivity and Born charges with their ground state (14 atoms, 3×3×3 k-mesh): 2.5 min on 16 vCPUs (Intel Xeon).", "Our DFT code, r²SCAN DFPT Γ-point phonons with their ground state (14 atoms, 3×3×3 k-mesh): 11 min on 16 vCPUs (Intel Xeon).", "pydefect, finite-size charge corrections, 17 runs: 1 to 2 s each on 4 vCPUs (AMD EPYC), summing to 21 s.", "Its runs, timed or not, include those on the perfect crystal, and the semilocal search for the defect's structures."]}}